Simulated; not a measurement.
{"formula": "Pd4InAl3", "space_group": "R-3m", "property": "Bader charges", "method": {"name": "r²SCAN, with Bader's analysis of the density", "program": "our DFT code", "known_error": "In our tests on over 100 crystals, our DFT code's and VASP's mean charges of an element differed by 0.01 e in the median, and by about 0.3 e at most, in perchlorates, where our DFT code's match a calculation with all the electrons."}, "notes": ["Sites are numbered by element in the order of the structure's list, and are given only where an element's atoms differ by 0.05 e or more.", "A Bader charge is not an oxidation state: in a salt it's usually smaller, and in an alloy it also counts how the atoms share the space.", "Our own script averages the atoms' charges, and gives any maximum of the density on a bond between two like atoms of a non-metal or metalloid to those atoms.", "Electrons between the atoms, as in an electride, count as an atom's unless the density has a maximum there."], "values": {"mean_charges_e": {"Pd": -1.46, "In": 0.58, "Al": 1.76}, "charges_of_unlike_sites_e": {"Al1": 1.87, "Al2": 1.7}, "mean_basin_volumes_Å3": {"Pd": 20.9, "In": 15.7, "Al": 7.1}}, "structure": {"cell": {"a": 4.373, "c": 21.862}, "sites": [["Pd", "6c", 0, 0, 0.129], ["Pd", "6c", 0, 0, 0.3836], ["In", "3a", 0, 0, 0], ["Al", "3b", 0, 0, 0.5], ["Al", "6c", 0, 0, 0.2479]], "relaxed_in": "r²SCAN", "starting_structure": "a calculated one from the Alexandria database"}, "ground_state": {"method": "r²SCAN", "program": "our DFT code", "energy_above_hull_meV_per_atom": 56, "magnetic_order": "none"}, "run_times": {"this_property": ["Our DFT code, r²SCAN single point with Bader charges (8 atoms, 864 k-points): 40 s on 4 vCPUs (Intel Xeon)."]}}